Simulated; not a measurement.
{"material": "amorphous La₇₀Al₁₅Zr₁₀Hf₅ oxide", "nominal_atomic_percent": {"Al": 5.83, "Hf": 1.94, "La": 27.18, "O": 61.17, "Zr": 3.88}, "how_its_cells_were_made": "The learned potential PET-MAD-S 1.6 cooled 6 melts of about 103 atoms (starting temperature 3600 to 4000 K) at 79 to 87 K/ps, with its pressure corrected to DFT's, to 45% of their starting temperature, and then to 300 K in a few ps. VASP, in r²SCAN+rVV10 without spin, then relaxed each glass's atoms and volume at 0 K. Springs kept the hot anions from pairing. So fast a quench leaves more disorder than a real glass has, and the composition may really crystallise or unmix.", "cell": "Number 3 of 6. One cell's values scatter about the glass's.", "atoms_in_the_cell": {"Al": 6, "Hf": 2, "La": 28, "O": 63, "Zr": 4}, "structure": {"method": "A learned potential's quench, last relaxed in r²SCAN+rVV10 by our DFT code.", "cubic_cell_side_angstrom": 11.642, "positions_angstrom": {"Al": [[0.29, 8.6, 1.41], [3.48, 9.9, 9.92], [10.97, 11.62, 1.26], [2.97, 10.24, 1.54], [8.6, 1.99, 1.19], [2.02, 4.03, 9.96]], "Hf": [[4.97, 4.88, 3.82], [5.31, 10.63, 4.38]], "La": [[1.08, 9.93, 4.23], [5.07, 4.24, 0.32], [11.26, 1.69, 9.38], [1.75, 3.68, 6.42], [2.0, 11.63, 7.21], [1.32, 7.39, 7.27], [2.49, 6.28, 1.6], [2.61, 2.07, 3.24], [7.91, 3.49, 10.1], [0.28, 9.68, 10.08], [5.97, 0.43, 1.45], [11.19, 6.13, 10.5], [8.69, 5.89, 1.43], [5.7, 9.52, 7.82], [5.59, 4.87, 7.37], [8.93, 9.86, 2.61], [8.19, 10.94, 10.44], [9.95, 9.41, 7.08], [8.03, 0.9, 7.04], [5.83, 8.24, 1.34], [7.93, 7.0, 9.48], [11.5, 3.36, 1.43], [11.22, 6.31, 4.16], [3.79, 6.85, 9.77], [7.56, 6.98, 4.92], [9.65, 4.4, 7.01], [4.86, 1.53, 9.16], [10.87, 1.41, 4.7]], "O": [[11.42, 5.61, 1.73], [2.78, 5.04, 11.18], [7.2, 10.01, 0.69], [3.51, 1.85, 7.03], [6.71, 11.64, 8.85], [4.23, 6.85, 3.22], [4.38, 1.36, 11.62], [7.12, 2.38, 2.17], [4.71, 0.94, 3.86], [4.59, 10.08, 2.2], [2.02, 2.66, 1.05], [7.12, 5.45, 11.44], [9.68, 7.75, 5.42], [11.11, 7.85, 8.75], [5.8, 6.72, 8.71], [6.22, 3.42, 4.79], [1.3, 0.03, 9.5], [5.25, 6.11, 5.42], [7.01, 10.84, 3.39], [9.1, 5.16, 4.06], [5.85, 8.82, 5.3], [4.95, 8.98, 10.18], [6.19, 2.47, 7.29], [9.61, 2.44, 2.76], [1.93, 8.94, 2.08], [7.71, 5.6, 6.93], [0.12, 1.06, 0.16], [2.31, 8.7, 9.31], [3.9, 10.97, 8.6], [0.88, 7.66, 0.06], [3.65, 7.66, 7.07], [7.46, 1.51, 11.34], [1.82, 7.39, 4.87], [7.91, 9.08, 8.37], [11.07, 9.95, 0.67], [3.44, 9.8, 4.82], [8.84, 2.63, 5.48], [5.46, 3.8, 9.7], [7.8, 7.78, 2.63], [9.36, 7.28, 11.39], [0.7, 3.29, 3.95], [4.45, 6.69, 0.42], [0.32, 2.08, 7.14], [6.7, 5.08, 2.84], [3.78, 4.29, 2.32], [9.25, 0.31, 1.08], [1.49, 0.53, 4.94], [9.3, 3.45, 0.35], [11.05, 8.34, 2.89], [0.3, 3.88, 10.36], [10.12, 11.08, 9.12], [5.77, 11.61, 6.09], [9.16, 2.43, 8.43], [3.72, 3.6, 5.03], [2.29, 5.05, 8.48], [0.08, 5.39, 6.35], [0.69, 9.65, 6.62], [2.28, 0.14, 1.92], [2.51, 2.36, 9.85], [11.09, 11.37, 3.0], [9.38, 5.2, 9.22], [9.59, 11.3, 5.79], [2.83, 10.51, 11.43]], "Zr": [[8.02, 3.43, 3.78], [2.3, 1.08, 11.51], [5.01, 1.96, 5.68], [3.89, 7.79, 5.09]]}}, "density": {"method": "The volume that VASP's r²SCAN+rVV10 gave after the learned potential's quench.", "known_error": "It was 4% from the measured density (root mean square) in 45 oxide glasses and dense films.", "g_per_cm3": 6.08}, "thermal_conductivity": {"method": "Calculated by the harmonic theory of Allen and Feldman, in r²SCAN+rVV10 without spin, by our plane-wave PAW DFT code. That relaxed the cell's atoms again at its volume, to 0.003 eV/Å, and found its force constants by perturbation theory, at 500 eV and Γ. They were interpolated to 4×4×4 wavevectors, with the long-ranged forces of the Born charges. A mode's diffusivity sums its couplings to the others by the heat flux, and we gave that sum's delta function a Gaussian's standard deviation of 0.88 meV, which is four spacings of the lower half of the modes. The modes have Bose–Einstein statistics, and the structure is frozen at every temperature. Anharmonicity, the long free paths of sound waves, any electrons' heat and a film's interfaces are left out.", "known_error": "It usually reads low, and it failed its check on films. For about 55 bulk oxide glasses at room temperature, it gave a median 0.8 of the measured value, and 0.65 to 1.1 for eight in ten. About a quarter of those were measured as diffusivities, which we multiplied by our own heat capacities. For 19 oxide and nitride films the median was 0.8 too, but that range was 0.5 to 1.6, and it predicted the changes between one laboratory's films no better than assuming none. In–Zn and In–Ga–Zn oxides read 0.45 to 0.75, and no oxide of Hf or Zr could be checked. Other temperatures are nearly unchecked, and the cold values can be much lower still, as Si₃N₄'s was at 100 K.", "at_300_k_w_per_m_k": 0.78, "along_x_y_and_z_at_300_k_w_per_m_k": [0.795, 0.755, 0.791], "by_temperature_w_per_m_k": {"100 K": 0.434, "150 K": 0.579, "200 K": 0.675, "250 K": 0.738, "300 K": 0.78, "400 K": 0.83, "500 K": 0.856, "600 K": 0.871}}, "dielectric_response": {"method": "Perturbation theory in r²SCAN+rVV10 by our DFT code, on a shifted 2×2×2 mesh, with the ions' part from the harmonic modes at Γ. One soft mode can dominate that part in a cell.", "known_error": "These weren't themselves checked against measurements. In 356 oxide cells both constants were a median 2% above those of a method in VASP, whose static constant erred by about 25% against measured oxides. That one was 1.6 to 1.8 times too high for five of nine films with much La or Zr, and only 0.4 to 0.6 of the four highest measured constants, those of Nb₂O₅, SrTa₂O₆, LaLuO₃ and a bismuth borate.", "electronic_dielectric_constant": 4.17, "static_dielectric_constant": 26.0, "mean_born_charges_e": {"Al": 2.69, "Hf": 4.62, "La": 4.09, "O": -2.53, "Zr": 4.8}}, "run_times": ["r²SCAN+rVV10 relaxation, perturbation theory with a field and Allen–Feldman sums in our DFT code (103 atoms): 744 s on 16 vCPUs (AMD EPYC)."]}